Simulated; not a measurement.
{"formula": "Rb3AsF6", "space_group": "R3", "property": "refractive index and optical absorption", "method": {"name": "r²SCAN by independent particles, moved to HSE06's gap, without excitons, local fields, phonons or spin–orbit coupling", "program": "dft", "known_error": "In our tests on 54 crystals with direct gaps over 1.2 eV, it missed the refractive index measured below the gap by 3% on average, while Abbe numbers were about a quarter too high, and absorption near the edge was often only half the measured."}, "notes": ["The onsets rest on HSE06's gap, which is too narrow in such halides, and leave out excitons, which lower a real edge and so take back part of that error. In our tests on five, that gap lay from 1.5 eV under the measured edge of absorption to 0.3 above it.", "Coordinates of k are in the reciprocal axes of the conventional cell.", "The remaining notes are on the crystal's structure and ground state.", "The gap of a halide in r²SCAN is typically 25 to 35% too narrow, by our tests."], "caution": "The crystal's structure or ground state is in some doubt; see the notes after the results.", "structure": {"cell": {"a": 6.717, "c": 15.075}, "sites": [["Rb", "3a", 0, 0, 0], ["Rb", "3a", 0, 0, 0.2464], ["Rb", "3a", 0, 0, 0.4931], ["As", "3a", 0, 0, 0.7536], ["F", "9b", 0.0476, 0.8086, 0.8311], ["F", "9b", 0.0638, 0.3277, 0.3627]], "relaxed_in": "r²SCAN", "starting_structure": "a calculated one from the Open Quantum Materials Database"}, "values": {"refractive_index_at_long_wavelengths": 1.51, "electronic_permittivity": 2.28, "refractive_index_at_589_nm": 1.53, "refractive_index_at_589_nm_by_polarisation": {"across c": 1.54, "along c": 1.5}, "birefringence_at_long_wavelengths": 0.03, "birefringence_at_589_nm": 0.033, "abbe_number": 50, "onset_of_direct_absorption_at_1_per_μm_eV": 6.46, "onset_above_band_gap_eV": 0.0, "onset_of_direct_absorption_at_10_per_μm_eV": 6.5, "direct_absorption_at_589_nm_per_μm": 0, "efficiency_of_an_ideal_solar_cell_0.5_μm_thick_by_direct_absorption_percent": 0.0}, "ground_state": {"method": "r²SCAN", "program": "dft", "energy_above_hull_meV_per_atom": 61, "magnetic_order": "none"}, "notes_on_the_results": {"notes": ["Every transition is moved up by 0.98 eV, which makes the least direct gap 6.46 eV, as in HSE06. That is also its band gap.", "The transition across r²SCAN's least direct gap, at the zone-boundary point k = (0.5, 0, 0.5), is allowed: its Kane energy 2|p|²/m is 1.59 eV, as a mean over polarisations (2.2 across c and 0.40 along c).", "Up to 13 eV, the mean ε₂, smoothed by 0.1 eV, has 9 peaks, of which the lowest in energy and the most prominent are 2.3 at 6.7 eV, 3.8 at 7.3 eV, 2.1 at 9.1 eV and 2.7 at 9.7 eV.", "The remaining notes are on the crystal's structure and ground state.", "Learned potentials relaxed some other structures of this formula and put them higher, and DFT didn't calculate them, so one may still be lower."]}, "run_times": {"this_property": ["HSE06 single point with band energies (10 atoms, 3×3×3 k-mesh, bands at 5 k-points): 8 s on 16 vCPUs (AMD EPYC).", "r²SCAN single point with independent-particle optics (10 atoms, 98 k-points, 81 bands, k·p interpolation between the k-points): 24 s on 4 vCPUs (Intel Xeon).", "r²SCAN single point with independent-particle optics (10 atoms, 98 k-points, 1 k-point for the optics, 23 empty bands): 11 s on 4 vCPUs (Intel Xeon).", "Together these used 4.5 vCPU-minutes."]}}